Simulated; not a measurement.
{"formula": "CaAc2H8", "space_group": "Immm", "property": "electric field gradients and quadrupole couplings", "method": {"name": "r²SCAN", "program": "dft", "known_error": "In our tests on 74 crystals, 83 quadrupole couplings of various elements lay typically 10% from the measured ones, and within 25% four times in five, though small ones can be far off."}, "notes": ["The gradients are for atoms at rest. Vzz is the tensor's principal value of largest size. A coupling is the size of eQVzz/h, for the isotope's tabulated quadrupole moment Q (Stone, IAEA, INDC(NDS)-0833, 2021). A site's number counts its element's sites in the structure's order.", "We haven't compared a gradient at Ac with measurement, so the known error doesn't cover it.", "Our tests had no ²H.", "The values leave out spin–orbit coupling.", "The remaining notes are on the crystal's structure and ground state.", "The gap in r²SCAN is typically 20 to 30% too narrow, by our tests."], "values": {"sites": {"Ca": {"Vzz_1e21_V_per_m2": 2.01, "asymmetry": 0.36, "Vzz_axis": "along a", "isotope": "43Ca", "quadrupole_coupling_size_MHz": 1.98, "highest_NQR_line_MHz": 0.419}, "Ac": {"Vzz_1e21_V_per_m2": -10.4, "asymmetry": 0.68}, "H1": {"Vzz_1e21_V_per_m2": 0.138, "asymmetry": 0.36, "isotope": "2H", "quadrupole_coupling_size_MHz": 0.0096, "highest_NQR_line_MHz": 0.008}, "H2": {"Vzz_1e21_V_per_m2": -0.089, "asymmetry": 0.04, "isotope": "2H", "quadrupole_coupling_size_MHz": 0.0061, "highest_NQR_line_MHz": 0.0047}, "H3": {"Vzz_1e21_V_per_m2": -0.123, "asymmetry": 0.27, "isotope": "2H", "quadrupole_coupling_size_MHz": 0.0085, "highest_NQR_line_MHz": 0.007}}}, "structure": {"cell": {"a": 4.177, "b": 5.468, "c": 12.39}, "sites": [["Ca", "2a", 0, 0, 0], ["Ac", "4i", 0, 0, 0.3251], ["H", "4h", 0, 0.2424, 0.5], ["H", "4j", 0.5, 0, 0.1954], ["H", "8l", 0, 0.2571, 0.1444]], "relaxed_in": "r²SCAN", "starting_structure": "a calculated one from the Alexandria database"}, "ground_state": {"method": "r²SCAN", "program": "dft", "energy_above_hull_meV_per_atom": 6, "magnetic_order": "none"}, "run_times": {"this_property": ["r²SCAN single point with electric field gradients (11 atoms, 243 k-points): 12 s on 4 vCPUs (Intel Xeon)."]}}